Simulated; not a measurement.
{"formula": "C13H11BrO2", "space_group": "P2_1", "property": "spin–orbit splittings at the band edges", "method": {"name": "r²SCAN with spin–orbit coupling", "program": "dft", "known_error": "In our tests on 11 semiconductors with no atom heavier than tellurium, r²SCAN's split-off energies were typically 5% under the measured ones (in Carrier and Wei, arXiv:cond-mat/0403409), while its gaps are usually too narrow, and its spin splittings have had only one test against measurement (Sakano et al., arXiv:1205.3005)."}, "notes": ["The bands, and so the gap, were made self-consistent with spin–orbit coupling, with no atom moved.", "Coordinates of k are in the reciprocal axes of the conventional cell.", "The remaining notes are on the crystal's structure and ground state.", "In a crystal of molecules, the gap in r²SCAN+rVV10 was typically 35 to 45% narrower than by G₀W₀ in our tests."], "structure": {"cell": {"a": 7.437, "b": 6.565, "c": 10.635, "beta": 93.07}, "sites": [["C", "2a", 0.0395, 0.0017, 0.3532], ["C", "2a", 0.0413, 0.9741, 0.4905], ["C", "2a", 0.0562, 0.0108, 0.0921], ["C", "2a", 0.0667, 0.0177, 0.9623], ["C", "2a", 0.0894, 0.5202, 0.115], ["C", "2a", 0.1132, 0.4747, 0.7194], ["C", "2a", 0.1124, 0.5, 0.8534], ["C", "2a", 0.2054, 0.0741, 0.2914], ["C", "2a", 0.2223, 0.9522, 0.5603], ["C", "2a", 0.2554, 0.5101, 0.0608], ["C", "2a", 0.2698, 0.4986, 0.9322], ["C", "2a", 0.3743, 0.0655, 0.4992], ["C", "2a", 0.379, 0.0098, 0.3605], ["H", "2a", 0.0824, 0.531, 0.2164], ["H", "2a", 0.1981, 0.0232, 0.9234], ["H", "2a", 0.2006, 0.241, 0.2869], ["H", "2a", 0.207, -0.0027, 0.6582], ["H", "2a", 0.2362, 0.4283, 0.6767], ["H", "2a", 0.2508, 0.7877, 0.5607], ["H", "2a", 0.3536, 0.2298, 0.508], ["H", "2a", 0.4003, 0.4869, 0.8919], ["H", "2a", 0.3957, 0.8453, 0.3491], ["H", "2a", 0.4906, 0.0862, 0.317], ["H", "2a", 0.5033, 0.029, 0.548], ["O", "2a", 0.0991, 0.4656, 0.4536], ["O", "2a", 0.2115, 0.9992, 0.1638], ["Br", "2a", 0.4676, 0.5045, 0.1688]], "relaxed_in": "r²SCAN+rVV10", "starting_structure": "a measured one from the Crystallography Open Database"}, "values": {"r²SCAN_gap_without_the_coupling_eV": 2.15, "r²SCAN_gap_with_the_coupling_eV": 2.15, "valence_top_at": "near k = (0.46, 0, −0.02)", "conduction_bottom_at": "zone-boundary point k = (0, 0, 0.5)", "valence_spin_splitting_meV": 2, "valence_spin_splitting_coefficient_α_eV_Å": "under 0.05", "conduction_spin_splitting_meV": 0, "conduction_spin_splitting_coefficient_α_eV_Å": "under 0.05"}, "ground_state": {"method": "r²SCAN+rVV10", "program": "dft", "energy_above_hull_meV_per_atom": 214, "magnetic_order": "none"}, "notes_on_the_results": {"notes": ["Without the coupling, neither edge is a threefold level that lies clear of the other bands, so no split-off energy is given.", "Spins at the valence edge: the band's two branches lie 1.7 meV apart. The edge lies 0.038 Å⁻¹ from the zone-boundary point k = (0.5, 0, 0), where time reversal makes them meet, and under 1 meV higher than the band there. Near that point they have no splitting that is linear in k, or one with a coefficient under 0.05 eV Å. The fit gives about 0.037, which is too small to be resolved here.", "Spins at the conduction edge: the band's two branches lie within 1 meV of each other. Near the zone-boundary point k = (0, 0, 0.5) they have no splitting that is linear in k, or one with a coefficient under 0.05 eV Å.", "The remaining notes are on the crystal's structure and ground state.", "Its volume ends 7% smaller than in the measured structure from which it began. The calculation leaves out thermal and zero-point expansion."]}, "run_times": {"this_property": ["r²SCAN single point, 2 runs (54 atoms): 7 s (18 k-points) and 20 s (80 k-points) on 16 vCPUs (AMD EPYC).", "r²SCAN single point with band energies, 3 runs (54 atoms, 18 k-points): from 8 s (bands at 10 k-points) to 18 s (bands at 73 k-points) on 16 vCPUs (AMD EPYC), summing to 42 s.", "r²SCAN+SOC single point with band energies (54 atoms, 18 k-points, with a search for the band edges over many further k-points): 1.8 min on 16 vCPUs (AMD EPYC).", "Together these used 47 vCPU-minutes."]}}